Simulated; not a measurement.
{"formula": "Cs3Nb2Br9", "space_group": "P6_3/mmc", "property": "lattice thermal conductivity", "of": {"temperature_K": 300}, "method": {"name": "the phonons' Boltzmann equation with three-phonon, four-phonon and isotope scattering but none by spins, and wave-like tunnelling between branches, on forces from r²SCAN+rVV10", "program": "The DFT code, phono3py 4.13 and FourPhonon 1.3, with our own scripts for the force constants", "known_error": "In our test of r²SCAN near 300 K on 7 crystals with such strongly damped phonons, it was typically a factor of 1.4 from the measured value, and mostly too low. None of those was a metal or a magnet, or held hydrogen."}, "notes": ["The crystal is taken as perfectly ordered, and any mixing of its elements on one kind of site, as in a solid solution, would usually lower the conductivity, and greatly if their masses differ widely.", "The conductivity is a mean over directions, for the perfect lattice as it is at 0 K, whether or not that survives to this temperature.", "The force constants were fitted to the forces in 22 randomly displaced supercells, with Born charges found by perturbation theory with PBEsol+U, on the crystal as relaxed in that, with a U of 3.5 eV on Nb.", "The strongest bonds set the cubic forces' share, which says little of a loosely held atom.", "The carriers' medians are weighted by the heat that each mode carries, and that of the free path needn't be the product of the other two. These medians follow whichever modes still carry the heat, so more scattering can raise them.", "Branches are counted from the lowest at each wavevector.", "The phonons' mesh has 243 wavevectors, and a listed mode's share of the heat is that of all its equivalent wavevectors together. The modes nearest Γ also stand for the longer waves that the mesh misses, so their shares, and those of the lowest frequencies, depend on the mesh.", "Tunnelling between branches is in the conductivity, and is left out of the shares of the heat and of the medians.", "An element's sites are numbered in the order in which the structure lists them.", "The heat capacity and the diffusivity too are the vibrations' alone.", "Wavevectors q are in the reciprocal axes of the conventional cell.", "The remaining notes are on the crystal's structure and ground state.", "Without a U, the gap in r²SCAN+rVV10 of a compound with moments on an open d shell can be several times too narrow.", "r²SCAN+rVV10 can choose the wrong magnetic order, or give one to a crystal that really has none."], "caution": "Some of these results are doubtful; see the notes after them.", "structure": {"cell": {"a": 7.697, "c": 18.062}, "sites": [["Cs", "2b", 0, 0, 0.25], ["Cs", "4f", "1/3", "2/3", 0.0736], ["Nb", "4f", "1/3", "2/3", 0.6754], ["Br", "6h", 0.493, 0.986, 0.25], ["Br", "12k", 0.1728, 0.3456, 0.5929]], "relaxed_in": "r²SCAN+rVV10", "starting_structure": "a calculated one from the Materials Cloud three-dimensional crystals database, as copied in the data set Massive Atomic Diversity"}, "values": {"conductivity_W_per_m_K": 0.42, "conductivity_by_axis_W_per_m_K": {"a": 0.41, "b": 0.41, "c": 0.44}, "isotopically_pure_conductivity_W_per_m_K": 0.42, "conductivity_in_100_nm_grains_W_per_m_K": 0.37, "conductivity_by_axis_within_one_100_nm_grain_W_per_m_K": {"a": 0.36, "b": 0.36, "c": 0.38}, "frequency_below_which_heat_is_carried_in_100_nm_grains_cm-1": {"50%": 25, "90%": 205}, "percent_of_heat_by_the_lowest_three_branches_in_100_nm_grains": 49, "lattice_thermal_diffusivity_mm2_per_s": 0.35, "isochoric_heat_capacity_MJ_per_m3_K": 1.22, "heat_carriers": {"median_free_path_nm": 12, "median_speed_km_per_s": 1.3, "median_lifetime_ps": 7.5, "percent_of_heat_capacity_that_carries_half_the_heat": 0.88}, "frequency_below_which_heat_is_carried_cm-1": {"50%": 21, "90%": 199}, "percent_of_heat_by_frequency_cm-1": {"0 to 25": 58, "25 to 50": 27, "50 to 75": 2, "75 to 100": 0, "100 to 125": 1, "125 to 150": 1, "150 to 175": 1, "175 to 200": 1, "200 to 225": 5, "225 to 250": 3, "over 250": 2}, "percent_of_heat_by_branch": {"1": 17, "2": 19, "3": 17, "4": 8, "5": 13, "6": 3, "7 to 84": 23}, "modes_that_carry_the_most_heat": [{"branch": 5, "at": "q = (1/9, 0, 1/3)", "equivalent_wavevectors": 12, "frequency_cm-1": 20, "speed_km_per_s": 2.2, "lifetime_ps": 14, "percent_of_heat": 7.2}, {"branch": 3, "at": "q = (1/9, 0, 0)", "equivalent_wavevectors": 6, "frequency_cm-1": 14, "speed_km_per_s": 2.4, "lifetime_ps": 22, "percent_of_heat": 7.0}, {"branch": 2, "at": "q = (1/9, 0, 1/3)", "equivalent_wavevectors": 12, "frequency_cm-1": 13, "speed_km_per_s": 1.5, "lifetime_ps": 16, "percent_of_heat": 3.8}, {"branch": 3, "at": "q = (0, 0, 1/3)", "equivalent_wavevectors": 2, "frequency_cm-1": 16, "speed_km_per_s": 2.5, "lifetime_ps": 23, "percent_of_heat": 3.5}, {"branch": 2, "at": "q = (1/9, 0, 0)", "equivalent_wavevectors": 6, "frequency_cm-1": 8, "speed_km_per_s": 1.3, "lifetime_ps": 36, "percent_of_heat": 3.4}, {"branch": 1, "at": "q = (1/9, 0, 0)", "equivalent_wavevectors": 6, "frequency_cm-1": 7, "speed_km_per_s": 1.3, "lifetime_ps": 34, "percent_of_heat": 3.3}, {"branch": 1, "at": "q = (1/9, 0, 1/3)", "equivalent_wavevectors": 12, "frequency_cm-1": 11, "speed_km_per_s": 1.3, "lifetime_ps": 16, "percent_of_heat": 3.1}, {"branch": 5, "at": "q = (1/9, 1/9, 1/3)", "equivalent_wavevectors": 12, "frequency_cm-1": 26, "speed_km_per_s": 2.0, "lifetime_ps": 7.2, "percent_of_heat": 2.5}], "heat_capacity_weighted_anharmonic_linewidth_percent_of_frequency": 4.6, "cubic_forces_at_classical_thermal_displacements_percent_of_harmonic": 22, "four_phonon_percent_of_heat_carrying_phonons_scattering": 14, "tunnelling_percent_of_conductivity": 20}, "ground_state": {"method": "r²SCAN+rVV10", "program": "dft", "energy_above_hull_meV_per_atom": 0, "magnetic_order": "antiferromagnetic"}, "notes_on_the_results": {"notes": ["The forces are those of the antiferromagnetic state that was calculated, at 0 K. Its spins then have less symmetry than the crystal, so the fit averages the force constants over their domains, and misses the harmonic forces by 1.3%. Heat that the spins carry is left out, and so is their scattering of phonons. That scattering would lower the lattice's part, above all where the spins are disordered. In our test at 300 K, MnF₂, MnO and MnTe, and NiO and Fe₂O₃ with a U, came out at 0.7 to 1.4 times their measured conductivities, but Cr₂O₃ at 3.4 times.", "The conductivity would be 17% higher without four-phonon scattering, and unchanged in the relaxation-time approximation.", "Our own correction for the longest sound waves, which phono3py's mesh samples poorly, gives 12% of the conductivity.", "The grains' walls are taken to scatter every phonon. The conductivity in grains includes 0.08 W/(m K) of tunnelling, which was calculated again with the walls' scattering added to the modes' widths. The values by axis within one grain include tunnelling.", "Tunnelling isn't calculated again for the mean values without four-phonon scattering and with one isotope of each element, but is held at 0.08 W/(m K).", "By the fitted force constants, the lowest optical mode at Γ is 21 cm⁻¹, moving the atoms mostly perpendicular to c, with 61% of its kinetic energy on Br (35% on Br2 and 26% on Br1), 21% on Cs (13% on Cs1) and 18% on Nb; and the lowest mode of the waves that double the cell, at A, is 12 cm⁻¹, moving the atoms mostly perpendicular to c, with 56% of its kinetic energy on Br (37% on Br2 and 19% on Br1), 30% on Cs (20% on Cs2 and 10% on Cs1) and 14% on Nb. Under 40 cm⁻¹ the fit can be off by tens of cm⁻¹, and can hide a weak instability. A mode can be low because its atoms are heavy, so these shares needn't show which atom is held most loosely.", "At 300 K its phonons are strongly damped. Heat then also shifts their frequencies, which is left out, and can change the value by a third or more.", "A separate calculation of its harmonic spectrum, by frozen waves, found no imaginary mode at its own wavevectors."]}, "run_times": {"this_property": ["Drawing of randomly displaced supercells: 3 s on 4 vCPUs (AMD EPYC).", "r²SCAN+rVV10 single point, 25 runs (spin-polarised): from 2.6 min (224 atoms, 1 k-point) to 17 min (168 atoms, 2×2×2 k-mesh) on 16 vCPUs (AMD EPYC), summing to 2.7 h.", "r²SCAN+rVV10 single point (280 atoms, 2 k-points, spin-polarised): 10 min on 32 vCPUs (AMD EPYC).", "PBEsol+U single point, 3 runs (56 atoms, spin-polarised): from 52 s (6 k-points) to 2.1 min (32 k-points) on 16 vCPUs (AMD EPYC), summing to 4.8 min.", "PBEsol+U relaxation (56 atoms, 12 k-points, spin-polarised, 6 steps): 3.5 min on 16 vCPUs (AMD EPYC).", "PBEsol+U single point with band energies, 2 runs (56 atoms, 30 k-points, spin-polarised): 2.8 min (bands at 40 k-points) and 2.8 min (bands at 36 k-points) on 32 vCPUs (AMD EPYC).", "PBEsol+U single point with band energies (56 atoms, 30 k-points, bands at 10 k-points, spin-polarised): 1.8 min on 16 vCPUs (AMD EPYC).", "PBEsol+U DFPT permittivity and Born charges with their ground state (56 atoms, 30 k-points, 96-point k-mesh for the field's response in a reduced basis, spin-polarised): 1.9 h on 32 vCPUs (Intel Xeon).", "phono3py and FourPhonon, phonon Boltzmann transport with three-phonon scattering and randomly sampled four-phonon processes, after a fit of force constants to given forces (28 atoms, 243 three-phonon q-points): 3.6 min on 16 vCPUs (AMD EPYC).", "Together these used 115 vCPU-hours."]}}